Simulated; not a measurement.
{"formula": "SrNi2V2O8", "space_group": "R-3", "property": "altermagnetism and spin splitting", "method": {"name": "r²SCAN+U (U = 2.4 eV on Ni and 1 eV on V)", "program": "dft", "known_error": "Its classing of a given order agreed with a second analysis for all 137 antiferromagnets in our tests, so it is as sure as the calculated order and structure."}, "notes": ["The remaining notes are on the crystal's structure and ground state.", "In our tests on oxides of divalent Mn or Ni, the gap in r²SCAN with a U was mostly too narrow, by up to 1.8 eV.", "r²SCAN+U can choose the wrong magnetic order, or give one to a crystal that really has none."], "values": {"is_altermagnet": false, "largest_spin_moment_within_a_sphere_μB": 1.68}, "structure": {"cell": {"a": 4.999, "c": 21.489}, "sites": [["Sr", "3a", 0, 0, 0], ["Ni", "6c", 0, 0, 0.1706], ["V", "6c", 0, 0, 0.4208], ["O", "6c", 0, 0, 0.3438], ["O", "18f", 0.0092, 0.3264, 0.1112]], "relaxed_in": "r²SCAN+U (U = 2.4 eV on Ni and 1 eV on V)", "starting_structure": "a calculated one from the Open Quantum Materials Database"}, "ground_state": {"method": "r²SCAN+U", "program": "dft", "energy_above_hull_meV_per_atom": 27, "magnetic_order": "antiferromagnetic"}, "notes_on_the_results": {"notes": ["In the calculated order, spins are opposed in all of the Ni–Ni pairs at 2.89 Å. The real crystal's pattern can be another.", "It isn't an altermagnet, since an inversion takes one spin's atoms to the other's, which makes the two spins' bands the same at every k-point. None of the orders that were searched is one.", "The remaining notes are on the crystal's structure and ground state.", "The crystal lies 27 meV per atom above another structure of this formula, a measured one (COD 2002120) in space group I4_1cd."]}}